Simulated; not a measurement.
{"material": "amorphous SiO₂/largely crystalline HfO₂ with an oxide layer of 75% Ti and 25% W", "family": "dipole layers between amorphous silica and largely crystalline hafnia", "design": {"dopant": "W", "codopant": "Ti", "share": 75}, "added_cations_1e14_per_cm2": {"Ti": 5.44, "W": 1.81}, "method": "Learned potentials made this structure. NEP89 quenched the two films, and PET-MAD relaxed them, and then, with every mass set to 25 u, melted the middle of the stack at 5000 K, held it at 3200 K for 4.5 ps, cooled it to 1400 K in 9 ps and then to 100 K, and relaxed it. r²SCAN at 500 eV (PAW, Γ point, dipole correction) then relaxed it for up to 12 steps, towards 0.12 eV/Å. Atoms tagged 0 stayed where the potentials put them, and those tagged 2 moved as one body. The undoped stacks' and crystalline oxides' values were calculated beforehand in the DFT code, with the same PAW files. A threshold shift is the vacuum step of a blank, which is the same stack with a layer of HfO₂, less this stack's.", "check_against_measurements": "This method missed its check: for six elements, differences between mean shifts were 0.32 V off, where 0.25 was allowed and predicting no change gives 0.44. That supports a large change's direction, and not its size. The other quantities are unchecked. Measured with Ti alone, in other stacks: about +0.25 V for 1 nm of its oxide (Maeng et al., Applied Physics Letters 96, 082905, 2010). No measured shift was compared for W.", "limits": "There is no silicon channel, gate metal or fixed charge, and the layer was put at the interface by hand. The potentials have no explicit long-range electrostatics. PET-MAD's energies favour large dipoles more than r²SCAN's do, so it probably exaggerates differences between layers. The slab's free faces can set its gap. The melt's height is fixed by an assumed volume for each oxide, which the added thickness mostly repeats.", "note": "This is one small glass. Its step scatters from glass to glass by 0.6 to 1.2 V, depending on the layer, so only the mean of many is a prediction. A state's shares are as the DFT code divides it among the atoms, and another division would give other shares.", "zero_of_the_shifts": "The blank only adds HfO₂ to HfO₂, which should shift nothing, yet its vacuum step lies 0.26 ± 0.05 V from that of the stack with no layer, for an unknown cause. So the zero of these shifts is unsure by about that much, and those from the blank were mostly more negative than the measured ones. This layer's mean shift is negative from the blank and positive from the stack with no layer, so the calculation doesn't show which way it moves a threshold.", "threshold_shift_of_all_cells_V": {"mean": -0.244, "standard_error": 0.078, "cells": 125, "mean_from_the_stack_with_no_layer": 0.011}, "r2SCAN": {"vacuum_step_hafnia_less_silica_eV": -1.411, "slab_gap_eV": 2.962, "highest_filled_state_shares": {"O": 0.93, "Si": 0.0, "Hf": 0.03, "Ti": 0.04, "W": 0.0}, "lowest_empty_state_shares": {"O": 0.38, "Si": 0.01, "Hf": 0.01, "Ti": 0.15, "W": 0.46}, "threshold_shift_V": -0.366, "largest_force_left_eV_per_angstrom": 0.102, "dopants": {"Ti": {"effective_coordination_number": 4.18, "oxygen_bond_angstrom": 1.872, "share_of_its_oxygens_on_Si": 0.27, "share_of_its_oxygens_on_Hf": 0.58}, "W": {"effective_coordination_number": 4.62, "oxygen_bond_angstrom": 1.836, "share_of_its_oxygens_on_Si": 0.3, "share_of_its_oxygens_on_Hf": 0.3}}, "Si_O_Si_bridges": 42, "oxygens_on_one_Si": 12, "O_O_bonds": 0}, "structure_from_the_learned_potentials": {"cell_angstrom": [10.5, 10.5, 30.0], "elements": "O O Si O Si Si Si O O O O Si O O O O O O O Si O Si O Si O Si Si O O Si O Si O O O O O Si O O Si O Si Si O O Si O O O O Si Si O O O Si O Si O O O O O O O O Si O Si Si O O O O O Hf O O Hf Hf Hf O O Hf O O O O O Hf O O Hf Hf Hf Hf O O O O O Hf O Hf O O O Hf O O O O O O O Hf Hf Hf Hf Hf O Hf Hf O O O O O O Hf O O Hf O O O Hf O O Hf O O O O O Ti O Ti O O W O Ti Ti O O Ti O O O O O O O O Ti O O W", "tags": "10101110010010010110101010010010010000111011101000000100111001110110001011212111111121122221121212111121122121122222111111212111111121111221111111111111111111111111111111", "positions_angstrom": [[3.472, 1.22, 10.09], [4.858, 1.587, 7.781], [5.049, 6.959, 9.715], [4.294, 5.002, 6.86], [2.507, 3.494, 13.314], [3.035, 1.05, 11.62], [3.631, 6.246, 12.443], [9.667, 4.363, 6.264], [8.791, 8.791, 8.407], [2.265, 2.374, 12.144], [9.619, 6.216, 7.927], [8.195, 3.984, 6.885], [4.342, 6.17, 10.95], [8.882, 0.385, 5.313], [7.023, 5.058, 6.529], [2.619, 4.978, 12.639], [2.601, 3.229, 6.048], [2.217, 10.169, 11.786], [6.846, 2.254, 10.029], [2.325, 1.642, 6.149], [8.137, 7.742, 17.879], [7.65, 1.052, 6.159], [2.819, 7.654, 12.478], [9.894, 7.629, 8.664], [0.329, 8.479, 12.554], [5.708, 5.776, 7.116], [1.197, 8.036, 6.388], [10.035, 6.599, 16.277], [0.794, 8.129, 7.985], [0.125, 5.529, 6.834], [5.944, 8.158, 10.488], [8.999, 10.402, 8.413], [2.305, 1.253, 7.752], [4.683, 6.217, 13.68], [0.942, 1.291, 5.406], [7.701, 0.554, 7.711], [5.988, 5.991, 8.704], [3.509, 1.893, 8.659], [7.044, 0.029, 11.446], [8.328, 8.224, 11.686], [8.473, 5.039, 12.563], [0.524, 9.231, 5.535], [6.888, 8.91, 11.6], [1.875, 8.932, 12.786], [6.904, 2.938, 16.093], [8.339, 3.732, 8.482], [8.969, 7.82, 16.444], [3.242, 3.494, 8.668], [4.696, 9.592, 7.225], [5.389, 7.23, 6.455], [7.774, 2.646, 6.106], [4.857, 0.524, 6.524], [4.173, 8.086, 7.132], [8.942, 2.457, 11.042], [3.883, 7.493, 8.626], [3.593, 0.827, 5.54], [8.007, 3.45, 10.064], [6.346, 8.821, 13.168], [9.794, 7.553, 11.74], [1.544, 5.079, 7.494], [6.196, 0.616, 5.625], [8.337, 0.899, 14.796], [5.455, 0.393, 14.905], [10.234, 7.38, 10.208], [0.556, 6.672, 5.767], [9.042, 0.305, 9.938], [4.446, 0.954, 12.43], [10.387, 0.167, 5.893], [2.803, 8.039, 6.272], [2.924, 4.26, 7.263], [7.917, 1.187, 10.714], [10.269, 0.291, 7.503], [4.961, 6.271, 21.434], [8.447, 0.969, 21.842], [6.033, 4.516, 22.864], [7.81, 4.496, 18.217], [1.758, 6.262, 23.84], [5.423, 4.4, 19.035], [0.345, 0.706, 15.333], [1.33, 6.277, 20.308], [6.34, 6.067, 18.291], [3.607, 1.023, 18.119], [3.98, 3.186, 14.005], [8.418, 8.003, 21.88], [9.443, 1.014, 23.618], [4.958, 2.763, 21.447], [8.959, 3.816, 13.538], [6.032, 1.016, 22.871], [8.229, 2.764, 23.965], [3.088, 8.014, 23.802], [6.921, 6.268, 22.245], [6.409, 5.779, 16.221], [1.431, 3.29, 14.471], [1.758, 9.76, 23.844], [4.027, 8.03, 21.96], [6.922, 2.765, 22.246], [1.159, 2.544, 16.304], [8.227, 6.258, 23.961], [7.417, 6.31, 20.185], [7.284, 5.716, 13.406], [2.136, 2.704, 18.263], [0.467, 8.041, 20.771], [9.445, 4.514, 23.605], [2.284, 7.862, 16.276], [6.534, 2.818, 18.262], [3.084, 1.012, 23.791], [0.007, 2.756, 22.902], [0.089, 1.117, 17.686], [6.922, 9.766, 22.249], [8.392, 4.524, 21.879], [2.532, 6.266, 21.995], [8.227, 9.76, 23.971], [0.006, 6.261, 22.905], [0.006, 9.76, 22.913], [6.031, 8.016, 22.872], [0.718, 4.509, 24.678], [4.036, 4.516, 21.948], [4.014, 1.006, 21.949], [6.404, 9.808, 18.412], [8.944, 4.536, 19.901], [1.402, 2.795, 20.176], [1.983, 4.633, 16.725], [9.444, 8.014, 23.614], [8.996, 7.977, 19.907], [3.086, 4.516, 23.79], [9.898, 6.24, 19.395], [3.013, 0.971, 20.063], [2.493, 9.766, 21.979], [7.447, 9.662, 20.162], [4.512, 9.787, 17.514], [3.526, 8.032, 18.09], [4.985, 9.77, 21.414], [0.718, 1.014, 24.687], [9.095, 1.074, 19.844], [5.584, 7.942, 18.725], [9.943, 2.867, 19.374], [0.527, 1.016, 20.677], [1.757, 2.761, 23.838], [0.717, 8.008, 24.685], [5.266, 8.179, 15.504], [1.41, 9.759, 20.106], [2.951, 4.534, 19.951], [7.476, 2.713, 20.204], [2.508, 2.78, 21.968], [5.558, 1.063, 18.929], [2.076, 9.47, 14.298], [1.328, 6.361, 16.68], [4.513, 2.814, 17.455], [3.61, 4.331, 18.177], [9.699, 6.09, 12.425], [1.733, 6.718, 18.403], [8.151, 2.683, 14.835], [2.089, 9.742, 18.162], [5.159, 1.879, 13.766], [1.549, 9.961, 15.958], [0.506, 4.517, 20.8], [9.884, 9.713, 19.346], [6.233, 6.485, 14.637], [6.779, 2.537, 13.426], [9.925, 9.177, 16.453], [2.606, 1.007, 16.253], [7.909, 4.75, 11.033], [3.048, 8.095, 20.075], [7.268, 9.878, 16.539], [9.58, 2.883, 15.985], [7.88, 7.894, 15.154], [9.348, 0.498, 16.628], [4.187, 6.06, 17.72], [8.004, 1.108, 18.058], [6.41, 9.37, 14.988]]}, "structure_after_r2SCAN": {"cell_angstrom": [10.5, 10.5, 30.0], "elements": "O O Si O Si Si Si O O O O Si O O O O O O O Si O Si O Si O Si Si O O Si O Si O O O O O Si O O Si O Si Si O O Si O O O O Si Si O O O Si O Si O O O O O O O O Si O Si Si O O O O O Hf O O Hf Hf Hf O O Hf O O O O O Hf O O Hf Hf Hf Hf O O O O O Hf O Hf O O O Hf O O O O O O O Hf Hf Hf Hf Hf O Hf Hf O O O O O O Hf O O Hf O O O Hf O O Hf O O O O O Ti O Ti O O W O Ti Ti O O Ti O O O O O O O O Ti O O W", "tags": "10101110010010010110101010010010010000111011101000000100111001110110001011212111111121122221121212111121122121122222111111212111111121111221111111111111111111111111111111", "positions_angstrom": [[3.504, 1.186, 10.07], [4.858, 1.587, 7.781], [5.008, 6.929, 9.691], [4.294, 5.002, 6.86], [2.183, 3.551, 13.056], [2.801, 1.058, 11.507], [3.342, 6.282, 12.257], [9.667, 4.363, 6.264], [8.791, 8.791, 8.407], [2.036, 2.437, 11.864], [9.619, 6.216, 7.927], [8.195, 3.984, 6.885], [4.243, 6.138, 10.886], [8.882, 0.385, 5.313], [7.023, 5.058, 6.529], [2.281, 5.045, 12.395], [2.601, 3.229, 6.048], [1.897, 10.22, 11.563], [6.744, 2.275, 9.883], [2.325, 1.642, 6.149], [7.76, 7.624, 17.594], [7.65, 1.052, 6.159], [2.579, 7.716, 12.184], [9.894, 7.629, 8.664], [0.114, 8.504, 12.561], [5.708, 5.776, 7.116], [1.197, 8.036, 6.388], [9.649, 6.554, 15.959], [0.794, 8.129, 7.985], [0.125, 5.529, 6.834], [5.84, 8.163, 10.409], [8.999, 10.402, 8.413], [2.305, 1.253, 7.752], [4.257, 6.267, 13.589], [0.942, 1.291, 5.406], [7.701, 0.554, 7.711], [5.988, 5.991, 8.704], [3.509, 1.893, 8.659], [6.872, 0.074, 11.276], [8.176, 8.313, 11.609], [8.135, 5.158, 12.45], [0.524, 9.231, 5.535], [6.734, 8.972, 11.492], [1.663, 8.987, 12.602], [6.448, 2.926, 15.769], [8.339, 3.732, 8.482], [8.598, 7.779, 16.178], [3.242, 3.494, 8.668], [4.696, 9.592, 7.225], [5.389, 7.23, 6.455], [7.774, 2.646, 6.106], [4.857, 0.524, 6.524], [4.173, 8.086, 7.132], [8.76, 2.495, 11.05], [3.883, 7.493, 8.626], [3.593, 0.827, 5.54], [7.881, 3.475, 10.019], [6.071, 8.949, 13.002], [9.605, 7.59, 11.712], [1.544, 5.079, 7.494], [6.196, 0.616, 5.625], [7.896, 0.807, 14.568], [5.128, 0.458, 14.885], [10.167, 7.387, 10.22], [0.556, 6.672, 5.767], [9.003, 0.356, 9.926], [4.064, 0.897, 12.521], [10.387, 0.167, 5.893], [2.803, 8.039, 6.272], [2.924, 4.26, 7.263], [7.794, 1.216, 10.611], [10.269, 0.291, 7.503], [4.478, 6.283, 21.109], [7.952, 0.986, 21.536], [5.539, 4.526, 22.548], [7.377, 4.491, 17.921], [1.264, 6.272, 23.525], [4.978, 4.422, 18.738], [-0.046, 0.649, 15.036], [0.876, 6.272, 19.977], [5.919, 6.093, 18.005], [3.169, 1.076, 17.824], [3.628, 3.29, 13.812], [7.931, 8.011, 21.563], [8.949, 1.024, 23.303], [4.47, 2.772, 21.13], [8.51, 3.918, 13.434], [5.537, 1.026, 22.555], [7.735, 2.774, 23.65], [2.593, 8.024, 23.486], [6.427, 6.278, 21.93], [6.048, 5.78, 15.962], [1.038, 3.283, 14.141], [1.264, 9.77, 23.528], [3.537, 8.042, 21.647], [6.427, 2.775, 21.93], [0.76, 2.571, 15.986], [7.733, 6.268, 23.645], [6.964, 6.312, 19.885], [6.867, 5.885, 13.096], [1.701, 2.747, 17.96], [0.008, 8.053, 20.441], [8.951, 4.524, 23.29], [1.917, 7.827, 15.946], [6.095, 2.848, 17.962], [2.589, 1.022, 23.476], [-0.488, 2.766, 22.587], [-0.295, 1.11, 17.399], [6.427, 9.776, 21.933], [7.898, 4.532, 21.572], [2.051, 6.286, 21.683], [7.732, 9.77, 23.656], [-0.489, 6.272, 22.589], [-0.489, 9.77, 22.598], [5.536, 8.026, 22.557], [0.224, 4.519, 24.363], [3.551, 4.528, 21.636], [3.525, 1.016, 21.642], [5.918, 9.861, 18.178], [8.495, 4.53, 19.611], [0.932, 2.792, 19.864], [1.612, 4.619, 16.372], [8.949, 8.024, 23.299], [8.553, 7.97, 19.599], [2.591, 4.526, 23.475], [9.459, 6.226, 19.118], [2.523, 0.97, 19.744], [2.007, 9.772, 21.66], [6.994, 9.696, 19.875], [4.058, 9.827, 17.263], [3.096, 8.035, 17.768], [4.504, 9.781, 21.077], [0.224, 1.024, 24.372], [8.627, 1.082, 19.553], [5.153, 7.967, 18.419], [9.494, 2.867, 19.071], [0.049, 1.008, 20.369], [1.263, 2.771, 23.523], [0.223, 8.018, 24.37], [4.93, 8.253, 15.288], [0.943, 9.763, 19.76], [2.494, 4.56, 19.641], [7.018, 2.732, 19.906], [2.026, 2.78, 21.656], [5.092, 1.127, 18.664], [1.95, 9.56, 14.085], [0.947, 6.345, 16.327], [4.083, 2.849, 17.123], [3.181, 4.36, 17.868], [9.419, 6.143, 12.406], [1.298, 6.699, 18.066], [7.74, 2.627, 14.578], [1.624, 9.724, 17.802], [4.798, 1.949, 13.744], [1.185, 9.976, 15.683], [0.054, 4.513, 20.513], [9.404, 9.72, 19.0], [5.852, 6.557, 14.429], [6.411, 2.477, 13.156], [9.558, 9.127, 16.2], [2.201, 1.07, 15.966], [7.707, 4.812, 10.901], [2.584, 8.113, 19.744], [6.957, 9.801, 16.418], [9.171, 2.806, 15.717], [7.524, 7.913, 14.904], [8.959, 0.448, 16.387], [3.774, 6.082, 17.399], [7.57, 1.183, 17.76], [6.103, 9.448, 14.819]]}, "run_times": ["melt and quench of 2 cells with the learned potential PET-MAD, 64 runs (170 atoms): 3,708 to 6,446 s each on 4 vCPUs (AMD EPYC).", "r²SCAN relaxation, 128 runs (170 atoms): 111 to 1,023 s each on 16 vCPUs (AMD EPYC, Intel Xeon).", "HSE06 single point, 4 runs (170 atoms): 633 to 946 s each on 16 vCPUs (AMD EPYC, Intel Xeon)."]}